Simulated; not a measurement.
{"formula": "Au3P11", "space_group": "Cm", "property": "electronic permittivity and Born charges", "method": {"name": "HSE06 perturbation theory, with the ions held, on the structure from r²SCAN", "program": "dft", "known_error": "In our tests of HSE06 on 19 crystals without moments, the electronic permittivity was typically 2% from the measured one, and at worst 35% too low."}, "notes": ["The structure's stability wasn't tested in HSE06.", "The values leave out spin–orbit coupling."], "caution": "Some of these results are doubtful; see the notes after them.", "values": {"electronic_permittivity": null, "refractive_index": null, "principal_refractive_indices": null, "birefringence": null, "reflectance_below_the_gap": null, "electronic_polarisability_Å3_per_formula_unit": null, "electronic_permittivity_tensor": null, "born_charges_e": null}, "structure": {"cell": {"a": 12.907, "b": 7.536, "c": 6.506, "beta": 118.89}, "sites": [["Au", "2a", 0, 0, 0], ["Au", "2a", 0.3034, 0, 0.8752], ["Au", "2a", 0.6005, 0, 0.7998], ["P", "2a", 0.0996, 0, 0.7559], ["P", "2a", 0.5121, 0, 0.0583], ["P", "2a", 0.7823, 0, 0.7498], ["P", "4b", 0.0161, 0.2347, 0.5353], ["P", "4b", 0.0747, 0.2513, 0.2644], ["P", "4b", 0.2642, 0.2688, 0.5254], ["P", "4b", 0.3336, 0.3492, 0.292]], "relaxed_in": "r²SCAN", "starting_structure": "a calculated one from the Open Quantum Materials Database"}, "ground_state": {"method": "r²SCAN", "program": "dft", "energy_above_hull_meV_per_atom": 20, "magnetic_order": "none"}, "notes_on_the_results": {"notes": ["Those differ slightly, which adds to the error of any difference between the runs, and can by itself fail a check.", "The numbers that follow are only as calculated, and are too unsure to count as results. The response to a field didn't converge with the k-points of our usual mesh, and no finer one was run.", "Electronic permittivity ε∞, with the ions held: 11.08 along b, and from 11.13 to 11.42 in the plane of a and c, with a mean of 11.21. Well below the gap and above the vibrations, the mean gives a refractive index of 3.348, and the birefringence is 0.051.", "Born charges in e, as means over directions, with their range over an element's sites: Au +0.10 to +0.40, P −0.42 to +0.15.", "Where the gap without exact exchange is narrow or closed, as it is here, HSE06's electronic permittivity can be far off.", "The remaining notes are on the crystal's structure and ground state.", "The crystal's relaxation moved far from the starting structure.", "At its size, the gap in r²SCAN is typically 20 to 40% too narrow, by our tests, and can be under half the real one."]}, "run_times": {"this_property": ["HSE06 single point (14 atoms, 30 k-points): 31 s on 16 vCPUs (Intel Xeon).", "HSE06 DFPT permittivity and Born charges with their ground state (14 atoms, 30 k-points): 15 min on 32 vCPUs (Intel Xeon).", "r²SCAN DFPT permittivity and Born charges with their ground state (14 atoms, 30 k-points): 77 s on 16 vCPUs (Intel Xeon).", "r²SCAN DFPT permittivity and Born charges with their ground state (14 atoms, 80 k-points, 252-point k-mesh for the density and further k-points of its own for the field's response): 95 s on 16 vCPUs (AMD EPYC).", "Together these used 8.7 vCPU-hours."]}}